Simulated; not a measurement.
{"formula": "Pd5Pt4Ga4", "space_group": "I4/m", "property": "orbital make-up of the electronic states", "method": {"name": "r²SCAN, with Löwdin's projections of the states", "program": "our DFT code", "known_error": "In our tests on 61 crystals, our DFT code and VASP agreed within 0.05 eV on a centre and 1 point on a share nine times in ten, but another choice of orbitals often changes a share by 10 to 60% of itself, and typically moves a centre by 0.1 eV, or by 0.3 for an early metal's d and 0.7 for a metal's p."}, "notes": ["Our DFT code projects the states on free atoms' orbitals, made orthogonal by Löwdin's method, and our own script averages over energy, so counts and shares are approximate.", "A shell's centre is the mean energy of the middle 80% of its filled states, over all its element's atoms, and its marks are the means around their 10% and 90% points. Its count includes its share of the bonds, so a formally empty shell has one too.", "Energies are from the Fermi level, and states are counted down to −12 eV, or −17 for Ga 4s and Ga 4p. A shell may have gaps between its marks, so its centre is a mean and needn't be a level. Weight in a distant band can pull a mark far out, and the centre too.", "Densities of states are of both spins, and are converged to about 5%, except beside narrow peaks and in dips. Those at the Fermi level are averaged over about 0.1 eV, so beside a steep edge they take in its tail.", "The rest of the states lies in shells that aren't named, such as most elements' outer s, or in no orbital, as between the atoms. Most metals' empty p shells aren't projected on, so their neighbours' counts and shares take in part of that weight.", "These states are calculated without spin–orbit coupling, which would split Pt 5d."], "values": {"filled_shells": {"Pd 4d": {"electrons_per_atom": 9.3, "centre_eV": -3.11, "lower_mark_eV": -5.1, "upper_mark_eV": -1.3}, "Pt 5d": {"electrons_per_atom": 9.0, "centre_eV": -3.28, "lower_mark_eV": -5.6, "upper_mark_eV": -1.1}, "Ga 4s": {"electrons_per_atom": 1.1, "centre_eV": -7.48, "lower_mark_eV": -9.4, "upper_mark_eV": -2.2}, "Ga 4p": {"electrons_per_atom": 2.1, "centre_eV": -4.31, "lower_mark_eV": -7.2, "upper_mark_eV": -1.1}}, "states_at_the_fermi_level_per_eV_per_atom": 0.36, "mean_states_per_eV_per_atom_in_ranges_from_the_fermi_level": {"−1.5 to 0 eV": 0.71, "−0.3 to 0 eV": 0.37, "0 to 0.3 eV": 0.37, "0 to 1.5 eV": 0.3}, "shares_at_the_fermi_level_percent": {"Pt 5d": 31, "Pd 4d": 28, "Ga 4p": 24, "Ga 4s": 5, "the rest": 12}, "states_at_the_fermi_level_per_eV_per_atom_of_its_element": {"Pd 4d": 0.26, "Pt 5d": 0.37, "Ga 4s": 0.065, "Ga 4p": 0.28}}, "structure": {"cell": {"a": 9.755, "c": 4.046}, "sites": [["Pd", "2a", 0, 0, 0], ["Pd", "8h", 0.3164, 0.4001, 0], ["Pt", "8h", 0.1061, 0.6055, 0], ["Ga", "8h", 0.1058, 0.238, 0]], "relaxed_in": "r²SCAN", "starting_structure": "a calculated one from the Alexandria database"}, "ground_state": {"method": "r²SCAN", "program": "our DFT code", "energy_above_hull_meV_per_atom": 33, "magnetic_order": "none"}, "notes_on_the_results": {"notes": ["Within 1.5 eV of the Fermi level the density of states, per eV and atom and averaged over about 0.1 eV, is highest (1.29) at −1.05 eV. Within 1.5 eV of the Fermi level it is lowest (0.23) at +0.85 eV."]}, "run_times": {"this_property": ["Our DFT code, r²SCAN single point with density of states (13 atoms, 10×10×10 k-mesh, 18×18×18 k-mesh for the density of states): 1.7 min on 16 vCPUs (AMD EPYC)."]}}